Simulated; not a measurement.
{"formula": "Ca3Cu2Ag4", "space_group": "C2/m", "property": "orbital make-up of the electronic states", "method": {"name": "r²SCAN, with Löwdin's projections of the states", "program": "our DFT code", "known_error": "In our tests on 61 crystals, our DFT code and VASP agreed within 0.05 eV on a centre and 1 point on a share nine times in ten, but another choice of orbitals often changes a share by 10 to 60% of itself, and typically moves a centre by 0.1 eV, or by 0.3 for an early metal's d and 0.7 for a metal's p."}, "notes": ["Our DFT code projects the states on free atoms' orbitals, made orthogonal by Löwdin's method, and our own script averages over energy, so counts and shares are approximate.", "A shell's centre is the mean energy of the middle 80% of its filled states, over all its element's atoms, and its marks are the means around their 10% and 90% points. Its count includes its share of the bonds, so a formally empty shell has one too.", "Energies are from the Fermi level, and states are counted down to −12 eV. A shell may have gaps between its marks, so its centre is a mean and needn't be a level. Weight in a distant band can pull a mark far out, and the centre too.", "Densities of states are of both spins, and are converged to about 5%, except beside narrow peaks and in dips. Those at the Fermi level are averaged over about 0.1 eV, so beside a steep edge they take in its tail.", "The empty d shell of Ca is projected on for the shares, and not for the counts.", "The d shell of Ca is wide enough to take in part of the neighbours' states, so its weight at the Fermi level can be too high."], "caution": "Some of these results are doubtful; see the notes after them.", "structure": {"cell": {"a": 10.652, "b": 4.488, "c": 8.86, "beta": 113.06}, "sites": [["Ca", "2a", 0, 0, 0], ["Ca", "4i", 0.317, 0, 0.3591], ["Cu", "4i", 0.4176, 0, 0.7422], ["Ag", "4i", 0.0198, 0, 0.3548], ["Ag", "4i", 0.2716, 0, 0.9199]], "relaxed_in": "r²SCAN", "starting_structure": "a calculated one from the Alexandria database"}, "values": {"filled_shells": {"Cu 3d": {"electrons_per_atom": 9.9, "centre_eV": -2.65, "lower_mark_eV": -3.5, "upper_mark_eV": -2.3}, "Ag 4d": {"electrons_per_atom": 9.9, "centre_eV": -5.11, "lower_mark_eV": -5.7, "upper_mark_eV": -4.1}}, "states_at_the_fermi_level_per_eV_per_atom": 0.35, "mean_states_per_eV_per_atom_in_ranges_from_the_fermi_level": {"−1.5 to 0 eV": 0.31, "−0.3 to 0 eV": 0.33, "0 to 0.3 eV": 0.38, "0 to 1.5 eV": 0.55}, "shares_at_the_fermi_level_percent": {"Ca 3d": 32, "Ag 4d": 3, "Cu 3d": 3, "the rest": 61}, "states_at_the_fermi_level_per_eV_per_atom_of_its_element": {"Ca 3d": 0.34, "Cu 3d": 0.053, "Ag 4d": 0.027}}, "ground_state": {"method": "r²SCAN", "program": "our DFT code", "energy_above_hull_meV_per_atom": 67, "magnetic_order": "none"}, "notes_on_the_results": {"notes": ["Within 1.5 eV of the Fermi level the density of states, per eV and atom and averaged over about 0.1 eV, is highest (0.73) at +0.95 eV. Within 1.5 eV of the Fermi level it is lowest (0.28) at the lower end of that range.", "The rest of the states lies in shells that aren't named, such as most elements' outer s, or in no orbital, as between the atoms. At the Fermi level it is so large that the named shells are a poor description. Most metals' empty p shells aren't projected on, so their neighbours' counts and shares take in part of that weight."]}, "run_times": {"this_property": ["Our DFT code, r²SCAN single point with density of states, 2 runs (9 atoms, 9×9×9 k-mesh, 17×17×17 k-mesh for the density of states): 95 s to 1.7 min each on 16 vCPUs (AMD EPYC).", "Of these, the runs added for the analysis of the shells (methods run: r²SCAN) used 25 vCPU-minutes.", "Of these, the runs added for the analysis of the Fermi level (methods run: r²SCAN) used 27 vCPU-minutes.", "A calculation may also rest on runs that weren't added for it."]}}